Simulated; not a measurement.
{"formula": "BaCdSbH", "space_group": "P4/nmm", "property": "Mössbauer parameters", "of": {"nucleus": "121Sb"}, "method": {"name": "r²SCAN+rVV10", "program": "dft", "known_error": "In our tests its isomer shifts missed 16 measured ones by 0.5 mm/s on average, and its quadrupole couplings missed 83 measured ones of various elements, three of them Sb's, by 10% in the median."}, "notes": ["The parameters are for atoms at rest. Velocities are for the γ ray of 37.13 keV. The coupling is eQVzz, for the ground level's tabulated quadrupole moment Q of −543 mb (Stone, IAEA, INDC(NDS)-0833, 2021).", "The isomer shift is against InSb, from the density at the nucleus by a straight line that is fitted to the measured shifts of 16 sites. In our tests that line put InSb itself at +0.47 mm/s, and not at zero. How well it ranks similar crystals hasn't been tested.", "Spin–orbit coupling is left out, which can move the gradients at and beside Sb. In our tests it moved some heavy elements' by next to nothing, and Bi's in Bi₂Se₃ by over half.", "The remaining notes are on the crystal's structure and ground state.", "With spin–orbit coupling a gap in r²SCAN+rVV10 is usually too narrow, so it needn't be nearer the real one than the gap without."], "caution": "The crystal's structure or ground state is in some doubt; see the notes after the results.", "values": {"sites": {"Sb": {"isomer_shift_mm_per_s": 0.35, "quadrupole_coupling_mm_per_s": -1.41, "Vzz_1e21_V_per_m2": 3.22, "asymmetry": 0, "Vzz_axis": "along c"}}}, "structure": {"origin_choice": 2, "cell": {"a": 4.66, "c": 9.205}, "sites": [["Ba", "2c", 0.25, 0.25, 0.3601], ["Cd", "2a", 0.75, 0.25, 0], ["Sb", "2c", 0.25, 0.25, 0.8052], ["H", "2b", 0.75, 0.25, 0.5]], "relaxed_in": "r²SCAN+rVV10", "starting_structure": "a calculated one, made by putting other elements into a structure from the Materials Project or the Crystallography Open Database and relaxing it with the learned potential PET-OMat"}, "ground_state": {"method": "r²SCAN+rVV10", "program": "dft", "energy_above_hull_meV_per_atom": 45, "magnetic_order": "none"}, "notes_on_the_results": {"notes": ["By Löwdin's projections, Sb's valence shell holds 1.67 s and 4.26 p electrons, of which the p orbital along the axis of Vzz holds 1.42 electrons, and the two across it 1.42 each on average. These counts move charge from anions to cations, so they compare only between sites with like neighbours, and to about 0.03 electron. In our tests an imbalance of under 0.2 electron followed the gradient poorly. In a few test crystals an s electron was worth about −19 mm/s of shift, and a p electron +1.", "The remaining notes are on the crystal's structure and ground state.", "The crystal lies 45 meV per atom above another structure of this formula, one from our own calculations in space group P3m1.", "In r²SCAN+rVV10, a gap as narrow as this crystal's is often half the real one, or less."]}, "run_times": {"this_property": ["r²SCAN+rVV10 single point with electric field gradients (8 atoms, 192 k-points): 20 s on 4 vCPUs (Intel Xeon).", "r²SCAN+rVV10 single point (8 atoms, 192 k-points): 20 s on 4 vCPUs (Intel Xeon).", "Together these used 2.7 vCPU-minutes."]}}